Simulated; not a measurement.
{"formula": "Ag2HgSnTe3S", "space_group": "Cm", "property": "quasiparticle band gap", "method": {"name": "G₀W₀ from HSE06, without phonons or spin–orbit coupling, but for the values that name the coupling", "program": "dft", "known_error": "In our tests on six crystals whose gaps in r²SCAN are too narrow to start from, G₀W₀ from HSE06 without spin–orbit coupling was 0.1 to 0.5 eV wider than the measured gap."}, "notes": ["For the gap with spin–orbit coupling, each band edge is moved as the coupling moves it in r²SCAN.", "The DFT code gives the quasiparticle levels, and our own scripts extrapolate them in plane waves and k-points and interpolate them onto a denser mesh of k-points.", "Coordinates of k are in the reciprocal axes of the conventional cell.", "The remaining notes are on the crystal's structure and ground state.", "The ground state's two gaps alone don't show whether spin–orbit coupling has inverted the bands."], "structure": {"cell": {"a": 8.739, "b": 8.94, "c": 7.628, "beta": 124.69}, "sites": [["Ag", "4b", 0, 0.219, 0], ["Hg", "2a", 0.5279, 0, 0.4713], ["Sn", "2a", 0.0243, 0, 0.4622], ["Te", "2a", 0.6351, 0, 0.1879], ["Te", "4b", 0.1214, 0.2446, 0.7298], ["S", "2a", 0.1451, 0, 0.2423]], "relaxed_in": "r²SCAN+rVV10", "starting_structure": "a calculated one from the Open Quantum Materials Database"}, "values": {"band_gap_eV": 0.68, "gap_type": "indirect, but nearly direct", "valence_top_at": "near k = (0, 0.09, 0)", "conduction_bottom_at": "Γ", "least_direct_gap_eV": 0.73, "least_direct_gap_at": "Γ", "numerical_error_eV": 0.07, "quasiparticle_weight_at_valence_top": 0.75, "quasiparticle_weight_at_conduction_bottom": 0.76, "gap_between_the_same_states_in_HSE06_eV": 0.52, "gap_between_the_same_states_with_bare_exchange_eV": 4.8, "band_gap_with_spin_orbit_eV": 0.59, "conduction_bottom_with_spin_orbit_at": "near k = (0.02, 0, 0.01)", "least_direct_gap_with_spin_orbit_eV": 0.61}, "ground_state": {"method": "r²SCAN+rVV10", "program": "dft", "energy_above_hull_meV_per_atom": 46, "band_gap_eV": 0.22, "band_gap_with_spin_orbit_eV": 0.12, "magnetic_order": "none"}, "notes_on_the_results": {"notes": ["At their nearest, the two edges' k-points lie 0.07 Å⁻¹ apart.", "On 48 k-points, with the screening and the empty bands cut off at 100 eV, G₀W₀'s gap is an unconverged 0.58 eV. Extrapolating the mesh, from 24 and 48 points, changes that by +0.06 eV. Extrapolating the basis, by runs with harder PAW files and cutoffs of up to 260 eV on a coarser mesh, and by a remainder that is fitted to higher cutoffs in small cells, changes it by +0.05 eV. An edge lies between the mesh's points, where the correction is interpolated. The numerical error is about ±0.07 eV, mostly from the basis.", "With the coupling, r²SCAN's least direct gap is 0.16 eV. Its bands are taken not to be inverted, since the states on the gap's two sides don't exchange their weights on the elements."]}, "run_times": {"this_property": ["G₀W₀@HSE06 quasiparticle energies with their ground state, 4 runs (8 atoms): from 25 s (2 k-points, 666 bands, 105 eV screening cutoff) to 61 s (2 k-points, 2,399 bands, 260 eV screening cutoff) on 16 vCPUs, summing to 2.9 min.", "G₀W₀@HSE06 quasiparticle energies with their ground state (8 atoms, 48 k-points, 619 bands, 100 eV screening cutoff): 82 s on 60 vCPUs (Intel Xeon).", "G₀W₀@HSE06 quasiparticle energies with their ground state (8 atoms, 2 k-points, 619 bands, 100 eV screening cutoff): 17 s on 4 vCPUs (AMD EPYC).", "r²SCAN+rVV10 single point with band energies, 2 runs (8 atoms, 100 k-points): 16 s (bands at 3 k-points) and 23 s (bands at 16 k-points) on 4 vCPUs (AMD EPYC).", "r²SCAN single point, 2 runs (8 atoms): 10 s (36 k-points) and 34 s (144 k-points) on 4 vCPUs (Intel Xeon).", "r²SCAN single point with band energies (8 atoms, 100 k-points, bands at 147 k-points): 38 s on 16 vCPUs (Intel Xeon).", "r²SCAN single point with band energies, 3 runs (8 atoms, 100 k-points): from 17 s (bands at 15 k-points) to 20 s (bands at 20 k-points) on 4 vCPUs, summing to 56 s.", "r²SCAN+SOC single point with band energies, 2 runs (8 atoms, 60 k-points): 10 s (bands at 8 k-points) and 24 s (with a search for the band edges over many further k-points) on 16 vCPUs (AMD EPYC).", "r²SCAN single point with band energies, 2 runs (8 atoms): 14 s (60 k-points, bands at 8 k-points) and 15 s (100 k-points, bands at 3 k-points) on 4 vCPUs (AMD EPYC).", "Together these used 2.7 vCPU-hours."]}}